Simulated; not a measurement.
{"fragment": "SiH4", "formula": "SiH4", "covered_by": "O*, 12 in the cell, or 11.8 a nm²", "face": "Ru(0001)", "about": "Part of a network of reactions for the thermal atomic layer deposition of Ru on itself. The slab was cut from the crystal at rev-vdW-DF2's lattice (a = 2.711, c = 4.276 Å), and is 6.4 Å thick, with its lowest 50% of atoms held. In rev-vdW-DF2's tests of this slab with Cl, CO and an adatom, a finer k-mesh than the energies' moved an energy of adsorption by up to 0.01 eV (0.5%), a wider cell (where the site was the same) by 0.01 eV (0.6%), and more held layers by 0.07 eV (3.3%), where the percentages are of those energies' mean size.", "method": "Plane-wave PAW DFT in our DFT code. rev-vdW-DF2 made the structures and vibrations, from starts that learned potentials proposed, and r²SCAN+rVV10, optB88-vdW and RPBE are single points on those structures. optB88-vdW is close kin to rev-vdW-DF2, so their agreement shows little. RPBE has no dispersion, so it binds large fragments too weakly, to the slab and to each other. A star marks what is adsorbed. Energies are electronic, with no zero-point energy unless they say so. PET-MAD ran with D3 dispersion. The slab is Ru64, with its lowest 32 atoms held, in a cell of 1.02 nm² by 25 Å, with a dipole correction. Its k-mesh is 2×2 shifted for structures and 3×3 shifted for energies, which are extrapolated from a Gaussian smearing of 0.2 eV. Each energy had a search for lower electronic states. rev-vdW-DF2's also tested for a magnet, and the other methods have spin only where it found one. In a bond or a structure the slab's atoms are marked (s) and the layer's (l), and z is from the slab's highest atom under the layer alone. Atoms count as bonded within 1.22 times the sum of their covalent radii plus 0.1 Å, and hollows of different stacking aren't told apart. Wavenumbers are with the slab held still, so by the reduced mass the stretch of a bond to one of its atoms is too low, by up to about half where that atom is much the lighter. The layer is held still too, so the stretch of a heavy atom's bond to one of its light atoms can be several times too low. The layer's copies are spectators, and whatever the equation names is added to them. Every structure has that same count, which stay whole on the slab but are arranged anew, and its energy is taken against the layer alone, as its own search arranged it, which needn't be the lowest way. What is added can squeeze the spectators into the rest of a small cell, which can cost more than on a wide face at this coverage. Only a metal atom that is added, bare or in a complex, may bond to spectators, and not if one of its ligands is their like. Any other bond to one counts as another species, and so as another step. Whether such a layer would form, or last at a process's temperature, isn't tested here.", "the_layer_alone_in_rev-vdW-DF2": {"copies_by_their_bonds": {"O to 3 Ru": 12}}, "known_errors": ["Against 9 binding energies of H, O and small molecules on Ru, Rh and Ir, derived from measurements, the mean absolute error was 0.33 eV (29% of the mean size) in rev-vdW-DF2, 0.49 (43%) in r²SCAN+rVV10, 0.33 (29%) in optB88-vdW and 0.29 (25%) in RPBE. In rev-vdW-DF2, all of them were too strong. RPBE's error is mostly that of NH₃ and two alkanes, which it binds too weakly or not at all. In rev-vdW-DF2, 7 differences between them of over 0.2 eV (0.61 on average) were 25% off, and 100% had the right sign. So rev-vdW-DF2 missed our pass mark (0.2 eV and 25%, with differences under 50% off and 85% right in sign). Trends between faces are barely tested. No measured case had a halogen, a precursor or a large ligand, or was on Mo or a compound.", "That check is of clean faces. Among spectators only two values were checked, water's binding among O on Ru and CO's barrier to burning among O on Rh (with 0.44 of a layer, against the measured 0.5), and the mean absolute error was 0.18 eV (20% of the mean size) in rev-vdW-DF2, 0.33 (37%) in r²SCAN+rVV10, 0.18 (21%) in optB88-vdW and 0.27 (30%) in RPBE. These are too few for a pass.", "A lower arrangement may exist. A fragment that is no step's reactant has seldom had such a start.", "Of 161 random states and tops on covered faces, a search twice as long from another seed found one lower by over 0.1 eV for 29 (18%), by 1.12 eV at most, and only a higher one for 25. It found one for 1 of the 2 that had none.", "In 14 random cases with no spin in the narrower cells, VASP's r²SCAN+rVV10 gave the saddles' heights over their two ends within 0.008 eV of this program's on average (1.0% of their mean size), and 0.04 eV at worst."], "search": "The learned potential PET-MAD relaxed 56 starts, and then 32 changes to the lowest. The starts brought the free molecule down onto the layer or into a hole in it, so a lower form may lie behind a barrier. Some were set aside, as it broke up (14 starts). Another learned potential relaxed the lowest again. DFT relaxed 5 of the proposed structures.", "reaction": "SiH4(g) → SiH4*", "its_energy_eV": {"covered": {"optB88-vdW": -0.3, "signs": "differ, but only by RPBE's"}}, "in_rev-vdW-DF2": {"bonded": "it lies clear of the slab", "bonds_to_the_slab_Å": "none, and the nearest contact is 3.27 Å", "own_bonds_Å": {"Si1–H2": 1.49, "Si1–H3": 1.5, "Si1–H4": 1.49, "Si1–H5": 1.49}, "bader_charge_e": 0.02, "bader_charges_e": {"Si1": 2.62, "H2": -0.65, "H3": -0.65, "H4": -0.65, "H5": -0.65}, "work_function_eV": {"the_layer_alone": 6.48, "with_it": 6.38}, "wavenumbers_cm-1": "40 44 71 96 142 148 874 882 885 942 944 2141 2174 2182 2183", "to_the_nearest_spectators_Å": ["H3–O(l) 3.18", "H3–O(l) 3.19", "H3–O(l) 3.19"], "structure_Å": "Si1 0.00 0.00 4.03; H2 -0.39 -0.70 5.28; H3 -0.48 -0.80 2.85; H4 1.48 0.12 3.96; H5 -0.63 1.35 3.98; O(l) -3.19 -0.82 1.20; O(l) 0.88 -3.15 1.20; O(l) -1.85 -3.15 1.20"}, "notes": ["On the clean face it relaxed to SiH2* + 2 H*."], "doubts": ["Some of these results are doubtful; see the notes after them."], "notes_on_the_results": {"doubts": ["On PET-MAD 14 of 56 starts of SiH4* broke up, so it may split where it reaches the slab, as most of those starts put it in a ready hole in the layer. Its state is only the lowest that stayed whole."]}, "run_times": ["a search for a fragment's layers with the learned potential PET-MAD (82 atoms): 707 s on 16 vCPUs (AMD EPYC).", "anneals by molecular dynamics, and relaxations with a learned potential, and not DFT (76 atoms): 113 s on one shared H100.", "relaxations with a learned potential, and not DFT, 2 runs (76 to 81 atoms): 1 to 2 s each on one shared H100.", "rev-vdW-DF2 relaxation of a slab in our DFT code, 9 runs (76 to 81 atoms): 34 to 135 s each on 16 vCPUs (AMD EPYC).", "rev-vdW-DF2 single point on a slab in our DFT code, with a search for lower electronic states, 4 runs (76 to 81 atoms): 18 to 262 s each on 16 vCPUs (AMD EPYC).", "a search for a fragment's poses with the learned potential PET-MAD (69 atoms): 114 s on 16 vCPUs (AMD EPYC).", "a search for a fragment's poses among spectators with the learned potential PET-MAD (81 atoms): 171 s on 16 vCPUs (AMD EPYC).", "r²SCAN+rVV10 single point on a slab in our DFT code, with a search for lower electronic states, 2 runs (76 to 81 atoms): 155 to 158 s each on 16 vCPUs (AMD EPYC).", "optB88-vdW single point on a slab in our DFT code, with a search for lower electronic states, 2 runs (76 to 81 atoms): 57 to 73 s each on 16 vCPUs (AMD EPYC).", "RPBE single point on a slab in our DFT code, with a search for lower electronic states, 2 runs (76 to 81 atoms): 37 to 55 s each on 16 vCPUs (AMD EPYC).", "rev-vdW-DF2 force constants of an adsorbate by finite differences in our DFT code (81 atoms): 522 s on 16 vCPUs (AMD EPYC)."]}